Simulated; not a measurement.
{"series": "The ions of Ir(NH2)ₙ, in the gas", "what_changes": "the number of NH2 ligands, n", "about": "These values are gathered from the members' own records, and the series may have further members that aren't given here. A pair of members is compared in the methods that have both. The methods disagree on it if two put it in opposite orders, each by more than any stated margin, and it's otherwise too close to tell if one is within that margin. Signs are counted likewise. A percentage is null where the mean size is within the margin. Agreement between methods doesn't show that they're right.", "quantities": [{"quantity": "the vertical ionisation energy, in eV", "methods_and_checks": ["Single points in PySCF, in a triple-zeta basis with diffuse functions (quadruple zeta for CCSD(T)), on ωB97X-D3(BJ) structures, with a shared spin–orbit shift and, unless the value is vertical, zero-point energy. A member may never have been made. The check that follows covers only the members that are marked as within it. On 24 measured vertical ionisation energies of transition metals' compounds (d⁰ and d¹⁰ halides and oxides, metallocenes and two carbonyls), ωB97M-V is off by a mean of 0.22 eV (2.3%), which passes the limit of 5% that was set beforehand, as do its trends."], "members": [{"member": "Ir(NH2)", "note": "The lowest state of Ir(NH2)⁺ at the neutral's structure differs from the neutral's by more than one electron's orbital, so a spectrum's first strong band may be another's.", "ωB97M-V": 8.03, "PBE0-D3(BJ)": 7.95, "r²SCAN-D4": 8.05, "B2GP-PLYP-D3(BJ)": 8.06, "CCSD(T)": 8.12}, {"member": "Ir(NH2)2", "ωB97M-V": 8.19, "PBE0-D3(BJ)": 8.01, "r²SCAN-D4": 7.96, "B2GP-PLYP-D3(BJ)": 8.1, "CCSD(T)": 8.07}, {"member": "Ir(NH2)3", "ωB97M-V": 7.64, "PBE0-D3(BJ)": 7.53, "r²SCAN-D4": 7.45, "B2GP-PLYP-D3(BJ)": 7.65, "CCSD(T)": 7.72}], "agreement": {"margin": 0.05, "all methods": {"on_each_member's_sign": {"agree": 3, "disagree": 0}, "on_each_pair's_order": {"agree": 2, "disagree": 1}}, "PBE0-D3(BJ) against ωB97M-V": {"on_each_member's_sign": {"agree": 3, "disagree": 0}, "on_each_pair's_order": {"agree": 3, "disagree": 0}, "mean_difference": -0.123, "mean_absolute_difference_as_percent_of_the_mean_size": 1.6, "mean_absolute_difference_in_changes_between_members_as_percent_of_their_mean_size": 18.2}, "r²SCAN-D4 against ωB97M-V": {"on_each_member's_sign": {"agree": 3, "disagree": 0}, "on_each_pair's_order": {"agree": 2, "disagree": 1}, "mean_difference": -0.133, "mean_absolute_difference_as_percent_of_the_mean_size": 1.8, "mean_absolute_difference_in_changes_between_members_as_percent_of_their_mean_size": 45.5}, "B2GP-PLYP-D3(BJ) against ωB97M-V": {"on_each_member's_sign": {"agree": 3, "disagree": 0}, "on_each_pair's_order": {"agree": 2, "disagree": 0, "too_close_to_tell": 1}, "mean_difference": -0.0167, "mean_absolute_difference_as_percent_of_the_mean_size": 0.5, "mean_absolute_difference_in_changes_between_members_as_percent_of_their_mean_size": 21.8}, "CCSD(T) against ωB97M-V": {"on_each_member's_sign": {"agree": 3, "disagree": 0}, "on_each_pair's_order": {"agree": 2, "disagree": 0, "too_close_to_tell": 1}, "mean_difference": 0.0167, "mean_absolute_difference_as_percent_of_the_mean_size": 1.2, "mean_absolute_difference_in_changes_between_members_as_percent_of_their_mean_size": 38.2}}}, {"quantity": "the adiabatic ionisation energy, in eV", "methods_and_checks": ["Single points in PySCF, in a triple-zeta basis with diffuse functions (quadruple zeta for CCSD(T)), on ωB97X-D3(BJ) structures, with a shared spin–orbit shift and, unless the value is vertical, zero-point energy. A member may never have been made. Each ion has the lowest form that any start reached. Other isomers weren't searched for, and may lie lower. The check that follows covers only the members that are marked as within it. On 23 measured adiabatic ionisation energies of transition metals' compounds (small oxides, carbonyls, Cp compounds and three monofluorides), ωB97M-V is off by a mean of 0.22 eV (2.9%), which passes the limit of 5% that was set beforehand, as do its trends."], "members": [{"member": "Ir(NH2)", "ωB97M-V": 8.05, "PBE0-D3(BJ)": 7.97, "r²SCAN-D4": 8.06, "B2GP-PLYP-D3(BJ)": 8.08, "CCSD(T)": 8.13}, {"member": "Ir(NH2)2", "note": "The singlet of Ir(NH2)2⁺ lies too close to its triplet to be sure of its spin.", "ωB97M-V": 8.03, "PBE0-D3(BJ)": 7.9, "r²SCAN-D4": 7.87, "B2GP-PLYP-D3(BJ)": 7.98, "CCSD(T)": 8.09}, {"member": "Ir(NH2)3", "ωB97M-V": 7.66, "PBE0-D3(BJ)": 7.55, "r²SCAN-D4": 7.48, "B2GP-PLYP-D3(BJ)": 7.68, "CCSD(T)": 7.75}], "agreement": {"margin": 0.05, "all methods": {"on_each_member's_sign": {"agree": 3, "disagree": 0}, "on_each_pair's_order": {"agree": 2, "disagree": 0, "too_close_to_tell": 1}}, "PBE0-D3(BJ) against ωB97M-V": {"on_each_member's_sign": {"agree": 3, "disagree": 0}, "on_each_pair's_order": {"agree": 2, "disagree": 0, "too_close_to_tell": 1}, "mean_difference": -0.107, "mean_absolute_difference_as_percent_of_the_mean_size": 1.3, "mean_absolute_difference_in_changes_between_members_as_percent_of_their_mean_size": 12.8}, "r²SCAN-D4 against ωB97M-V": {"on_each_member's_sign": {"agree": 3, "disagree": 0}, "on_each_pair's_order": {"agree": 2, "disagree": 0, "too_close_to_tell": 1}, "mean_difference": -0.11, "mean_absolute_difference_as_percent_of_the_mean_size": 1.5, "mean_absolute_difference_in_changes_between_members_as_percent_of_their_mean_size": 48.7}, "B2GP-PLYP-D3(BJ) against ωB97M-V": {"on_each_member's_sign": {"agree": 3, "disagree": 0}, "on_each_pair's_order": {"agree": 2, "disagree": 0, "too_close_to_tell": 1}, "mean_difference": 0.0, "mean_absolute_difference_as_percent_of_the_mean_size": 0.4, "mean_absolute_difference_in_changes_between_members_as_percent_of_their_mean_size": 20.5}, "CCSD(T) against ωB97M-V": {"on_each_member's_sign": {"agree": 3, "disagree": 0}, "on_each_pair's_order": {"agree": 2, "disagree": 0, "too_close_to_tell": 1}, "mean_difference": 0.0767, "mean_absolute_difference_as_percent_of_the_mean_size": 1.0, "mean_absolute_difference_in_changes_between_members_as_percent_of_their_mean_size": 7.7}}}, {"quantity": "the adiabatic electron affinity, in eV", "methods_and_checks": ["Single points in PySCF, in a triple-zeta basis with diffuse functions (quadruple zeta for CCSD(T)), on ωB97X-D3(BJ) structures, with a shared spin–orbit shift and, unless the value is vertical, zero-point energy. A member may never have been made. Each ion has the lowest form that any start reached. Other isomers weren't searched for, and may lie lower. The check that follows covers only the members that are marked as within it. On 36 measured adiabatic electron affinities of transition metals' compounds (mostly oxides and carbonyls, with only two halides), ωB97M-V is off by a mean of 0.20 eV (9.8%), which passes the limit of 12% that was set beforehand, as do its trends."], "members": [{"member": "Ir(NH2)", "note": "In the reference determinant of B2GP-PLYP-D3(BJ), Ir(NH2)⁻ is a mixture of spins (⟨S²⟩ is 1.00, against 0.75 for a pure doublet), which makes B2GP-PLYP-D3(BJ) less sure.", "ωB97M-V": 0.89, "PBE0-D3(BJ)": 0.92, "r²SCAN-D4": 0.95, "B2GP-PLYP-D3(BJ)": 0.91, "CCSD(T)": 1.1}, {"member": "Ir(NH2)2", "note": "In B2GP-PLYP-D3(BJ) the vertical affinity is above the adiabatic one, by up to 0.14 eV in electronic energy, which a method's own lowest structures and states couldn't give. These are single points on ωB97X-D3(BJ)'s, so at least one of the two values is poor there. In the reference determinant of CCSD(T), Ir(NH2)2⁻ is a mixture of spins (⟨S²⟩ is 0.29, against 0.00 for a pure singlet), which makes CCSD(T) and B2GP-PLYP-D3(BJ) less sure.", "ωB97M-V": 1.08, "PBE0-D3(BJ)": 1.07, "r²SCAN-D4": 1.04, "B2GP-PLYP-D3(BJ)": 1.13, "CCSD(T)": 1.28}, {"member": "Ir(NH2)3", "ωB97M-V": 0.0, "PBE0-D3(BJ)": -0.12, "r²SCAN-D4": -0.11, "B2GP-PLYP-D3(BJ)": -0.09, "CCSD(T)": 0.05}], "agreement": {"margin": 0.05, "all methods": {"on_each_member's_sign": {"agree": 2, "disagree": 0, "too_close_to_tell": 1}, "on_each_pair's_order": {"agree": 3, "disagree": 0}}, "PBE0-D3(BJ) against ωB97M-V": {"on_each_member's_sign": {"agree": 2, "disagree": 0, "too_close_to_tell": 1}, "on_each_pair's_order": {"agree": 3, "disagree": 0}, "mean_difference": -0.0333, "mean_absolute_difference_as_percent_of_the_mean_size": 8.1, "mean_absolute_difference_in_changes_between_members_as_percent_of_their_mean_size": 13.9}, "r²SCAN-D4 against ωB97M-V": {"on_each_member's_sign": {"agree": 2, "disagree": 0, "too_close_to_tell": 1}, "on_each_pair's_order": {"agree": 3, "disagree": 0}, "mean_difference": -0.03, "mean_absolute_difference_as_percent_of_the_mean_size": 10.7, "mean_absolute_difference_in_changes_between_members_as_percent_of_their_mean_size": 15.7}, "B2GP-PLYP-D3(BJ) against ωB97M-V": {"on_each_member's_sign": {"agree": 2, "disagree": 0, "too_close_to_tell": 1}, "on_each_pair's_order": {"agree": 3, "disagree": 0}, "mean_difference": -0.00667, "mean_absolute_difference_as_percent_of_the_mean_size": 8.1, "mean_absolute_difference_in_changes_between_members_as_percent_of_their_mean_size": 13.0}, "CCSD(T) against ωB97M-V": {"on_each_member's_sign": {"agree": 2, "disagree": 0, "too_close_to_tell": 1}, "on_each_pair's_order": {"agree": 3, "disagree": 0}, "mean_difference": 0.153, "mean_absolute_difference_as_percent_of_the_mean_size": 23.4, "mean_absolute_difference_in_changes_between_members_as_percent_of_their_mean_size": 14.8}}}, {"quantity": "the peak of the total cross section for ionisation by electrons, in Å²", "methods_and_checks": ["The binary-encounter-Bethe (BEB) model, on PySCF's Hartree–Fock orbitals with its threshold moved to DFT's ionisation energy, or on G₀W₀'s levels from ωB97X-D3(BJ). Both have core potentials beyond Ne. On 1 measured peak cross section of a transition metal's compound, BEB on Hartree–Fock's levels is off by 0.30 Å² (2.0%), but that is too few to judge."], "members": [{"member": "Ir(NH2)", "BEB on Hartree–Fock's levels": 9.2, "BEB on G₀W₀'s levels": 11.2}, {"member": "Ir(NH2)2", "BEB on Hartree–Fock's levels": 11.3, "BEB on G₀W₀'s levels": 13.6}, {"member": "Ir(NH2)3", "BEB on Hartree–Fock's levels": 14.3, "BEB on G₀W₀'s levels": 17.4}], "agreement": {"BEB on G₀W₀'s levels against BEB on Hartree–Fock's levels": {"on_each_member's_sign": {"agree": 3, "disagree": 0}, "on_each_pair's_order": {"agree": 3, "disagree": 0}, "mean_difference": 2.47, "mean_absolute_difference_as_percent_of_the_mean_size": 21.3, "mean_absolute_difference_in_changes_between_members_as_percent_of_their_mean_size": 21.6}}}, {"quantity": "the mean static electronic polarisability, in Å³", "methods_and_checks": ["ωB97M-V without its VV10 term, in PySCF, with all electrons in x2c-TZVPPall and diffuse functions. The polarisability is the electronic part alone, from the dipole in small static fields. The check that follows covers only the members that are marked as within it. On 16 measured polarisabilities (of hydrides, halides, three metallocenes and OsO4), ωB97M-V is off by a mean of 0.31 Å³ (3.6%), which passes the limit of 6% that was set beforehand, as do its trends."], "members": [{"member": "Ir(NH2)", "ωB97M-V": 8.54}, {"member": "Ir(NH2)2", "ωB97M-V": 9.59}, {"member": "Ir(NH2)3", "ωB97M-V": 10.7}]}]}